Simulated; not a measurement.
{"formula": "FeIrCl6", "space_group": "P-31c", "property": "electric field gradients and quadrupole couplings", "method": {"name": "r²SCAN+U+rVV10 (U = 2.5 eV on Fe)", "program": "dft", "known_error": "These runs use the DFT code's usual PAW data, as the ground state did."}, "notes": ["The gradients are for atoms at rest. Vzz is the tensor's principal value of largest size. A coupling is the size of eQVzz/h, for the isotope's tabulated quadrupole moment Q (Stone, IAEA, INDC(NDS)-0833, 2021).", "Spin–orbit coupling is left out, which can move the gradients at and beside Ir. In our tests it moved some heavy elements' by next to nothing, and Bi's in Bi₂Se₃ by over half.", "The gradients are those of the magnetic state, whose order, uneven filling of the orbitals or slight distortion can give a site a gradient or an asymmetry that the structure's symmetry forbids. Where it makes a site's atoms differ, the largest is given. An NQR line leaves out the hyperfine field of that order, which would split it.", "The remaining notes are on the crystal's structure and ground state.", "In our tests on five chlorides and bromides, the gap in r²SCAN with a U was up to 1.5 eV too narrow.", "With spin–orbit coupling a gap in r²SCAN+U+rVV10 is usually too narrow, so it needn't be nearer the real one than the gap without.", "r²SCAN+U+rVV10 can choose the wrong magnetic order, or give one to a crystal that really has none."], "caution": "Some of these results are doubtful; see the notes after them.", "structure": {"cell": {"a": 6.015, "c": 11.417}, "sites": [["Fe", "2a", 0, 0, 0.25], ["Ir", "2c", "1/3", "2/3", 0.25], ["Cl", "12i", 0.0201, 0.3398, 0.1325]], "relaxed_in": "r²SCAN+U+rVV10 (U = 2.5 eV on Fe)", "starting_structure": "a calculated one, made by putting other elements into a structure from the Materials Project or the Crystallography Open Database and relaxing it with the learned potential PET-OMat"}, "values": {"sites": {"Fe": {"Vzz_1e21_V_per_m2": 0.54, "asymmetry": 0.0}, "Ir": {"Vzz_1e21_V_per_m2": 0.22, "asymmetry": 0.0, "Vzz_axis": "along c", "isotope": "191Ir", "quadrupole_coupling_size_MHz": 4.25, "highest_NQR_line_MHz": 2.12}, "Cl": {"Vzz_1e21_V_per_m2": -16.3, "asymmetry": 0.9, "isotope": "35Cl", "quadrupole_coupling_size_MHz": 32.2, "highest_NQR_line_MHz": 18.2}}}, "ground_state": {"method": "r²SCAN+U+rVV10", "program": "dft", "energy_above_hull_meV_per_atom": 0, "magnetic_order": "antiferromagnetic"}, "notes_on_the_results": {"notes": ["By Löwdin's projections in the DFT code, Ir's d orbitals hold 7.65 electrons, and dxy + dx²−y² − (dxz + dyz)/2 − dz² is 0.00, with z along the axis of Vzz. These counts move charge from anions to cations, so they compare only between sites with like neighbours, and to about 0.03 electron. A positive imbalance makes Vzz more positive, but uneven p orbitals, which aren't counted, often outweigh it.", "The gradient at Ir is less sure than the known error says.", "Where the asymmetry is near 1, Vzz's sign and axis say little."]}, "run_times": {"this_property": ["r²SCAN+U+rVV10 single point with electric field gradients (16 atoms, 144 k-points, spin-polarised): 1.8 min on 4 vCPUs (Intel Xeon).", "r²SCAN+U+rVV10 single point (16 atoms, 144 k-points, spin-polarised): 54 s on 16 vCPUs (Intel Xeon).", "Together these used 22 vCPU-minutes."]}}